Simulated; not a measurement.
{"formula": "Ca3GeBr8", "space_group": "R-3m", "property": "electric field gradients and quadrupole couplings", "method": {"name": "r²SCAN+rVV10", "program": "dft", "known_error": "In our tests on 74 crystals, 83 quadrupole couplings of various elements lay typically 10% from the measured ones, and within 25% four times in five, though small ones can be far off."}, "notes": ["The gradients are for atoms at rest. Vzz is the tensor's principal value of largest size. A coupling is the size of eQVzz/h, for the isotope's tabulated quadrupole moment Q (Stone, IAEA, INDC(NDS)-0833, 2021). A site's number counts its element's sites in the structure's order.", "The remaining notes are on the crystal's structure and ground state.", "The gap of a halide in r²SCAN+rVV10 is typically 25 to 35% too narrow, by our tests."], "values": {"sites": {"Ca": {"Vzz_1e21_V_per_m2": 0.84, "asymmetry": 0.01, "isotope": "43Ca", "quadrupole_coupling_size_MHz": 0.833, "highest_NQR_line_MHz": 0.179}, "Ge": {"Vzz_1e21_V_per_m2": 0.57, "asymmetry": 0.0, "isotope": "73Ge", "quadrupole_coupling_size_MHz": 2.69, "highest_NQR_line_MHz": 0.448}, "Br1": {"Vzz_1e21_V_per_m2": -1.63, "asymmetry": 0.0, "Vzz_axis": "along c", "isotope": "79Br", "quadrupole_coupling_size_MHz": 12.1, "highest_NQR_line_MHz": 6.07}, "Br2": {"Vzz_1e21_V_per_m2": 10.9, "asymmetry": 0.17, "Vzz_axis": "towards a neighbouring Ge", "isotope": "79Br", "quadrupole_coupling_size_MHz": 81.3, "highest_NQR_line_MHz": 40.9}}}, "structure": {"cell": {"a": 8.355, "c": 18.749}, "sites": [["Ca", "9d", 0.5, 0, 0.5], ["Ge", "3b", 0, 0, 0.5], ["Br", "6c", 0, 0, 0.2502], ["Br", "18h", 0.163, 0.837, 0.5831]], "relaxed_in": "r²SCAN+rVV10", "starting_structure": "a calculated one from the Alexandria database"}, "ground_state": {"method": "r²SCAN+rVV10", "program": "dft", "energy_above_hull_meV_per_atom": 5, "magnetic_order": "none"}, "notes_on_the_results": {"notes": ["By Löwdin's projections, Br1's p orbital along the axis of Vzz holds 1.84 electrons, and the two across it 1.82 each on average; Br2's p orbital along the axis of Vzz holds 1.72 electrons, and the two across it 1.85 each on average. These counts move charge from anions to cations, so they compare only between sites with like neighbours, and to about 0.03 electron. In our tests an imbalance of under 0.2 electron followed the gradient poorly.", "The remaining notes are on the crystal's structure and ground state.", "The crystal's relaxation began in space group C2/m with 12 atoms in the primitive cell, and ended within 0.03 Å of the higher symmetry of space group R-3m."]}, "run_times": {"this_property": ["r²SCAN+rVV10 single point with electric field gradients (12 atoms, 105 k-points): 7 s on 16 vCPUs (AMD EPYC).", "r²SCAN+rVV10 single point (12 atoms, 105 k-points): 8 s on 16 vCPUs (AMD EPYC).", "Together these used 4.0 vCPU-minutes."]}}